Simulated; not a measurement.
{"formula": "CrPS4", "space_group": "C2/m", "property": "quasiparticle band gap", "method": {"name": "G₀W₀ from r²SCAN, without phonons or spin–orbit coupling, but for the values that name the coupling", "program": "VASP 6.6.1", "known_error": "In our tests on 16 magnetic insulators of 3d metals, G₀W₀ from r²SCAN missed the measured gap, mostly an optical one, by 0.35 eV on average and by 1.1 at worst, and was usually too narrow."}, "notes": ["Whether the gap is direct is judged in the zone of the magnetic cell, which is twice as large as the crystal's primitive cell and folds its bands.", "VASP gives the quasiparticle levels, in the ground state's magnetic order, and our own scripts extrapolate them in k-points and basis and interpolate them between k-points.", "The remaining notes are on the crystal's structure and ground state.", "r²SCAN+rVV10 can choose the wrong magnetic order, or give one to a crystal that really has none."], "caution": "Some of these results are doubtful; see the notes after them.", "values": {"band_gap_eV": 2.34, "gap_type": "direct, or nearly so", "least_direct_gap_eV": 2.34, "numerical_error_eV": 0.17, "band_gap_with_spin_orbit_eV": 2.34, "band_gap_in_r²SCAN_eV": 1.36, "quasiparticle_weight_at_valence_top": 0.74, "quasiparticle_weight_at_conduction_bottom": 0.75}, "measured": ["Measured: optical gap 1.4 eV (optical absorption edge)."], "structure": {"cell": {"a": 10.879, "b": 7.267, "c": 6.15, "beta": 92.06}, "sites": [["Cr", "4g", 0, 0.2453, 0], ["P", "4i", 0.2024, 0, 0.8359], ["S", "4i", 0.1294, 0, 0.1457], ["S", "4i", 0.3935, 0, 0.8097], ["S", "8j", 0.1343, 0.2335, 0.7013]], "relaxed_in": "r²SCAN+rVV10", "starting_structure": "a measured one from the Crystallography Open Database"}, "ground_state": {"method": "r²SCAN+rVV10", "program": "our DFT code", "energy_above_hull_meV_per_atom": 0, "band_gap_eV": 1.34, "magnetic_order": "antiferromagnetic"}, "notes_on_the_results": {"notes": ["Other k-points, in another valley or along a flat band, lie so near an edge in energy that whether the gap is direct is too close to tell.", "By their charge within the atoms' spheres, the states at the top are 49% S p and 16% Cr d, and those at the bottom 29% Cr d, 16% S p and 11% P s. At the k-points that were calculated, the lowest empty level with 35% or more of its charge in d orbitals lies 0.18 eV above the bottom. It has 40% in them, with most on Cr. In r²SCAN that margin is 0.17 eV. The bands are mixed, so counting d levels from another share moves G₀W₀'s margin, to 0.00 eV from 30%. In these runs r²SCAN's own gap is 1.36 eV. The electrons' permittivity ε∞, in the RPA on r²SCAN's orbitals, is 6.1 on the finest mesh. The quasiparticles' weights Z are 0.74 at the top and 0.75 at the bottom.", "Convergence: meshes of 3 and 8 k-points, with the screening and the empty bands cut off at 100 eV, put the two edge states 2.36 eV apart. Extrapolating the mesh changes that by 0.00 eV, and extrapolating the basis by −0.03 eV. These steps are numerical, and only their sum is G₀W₀'s gap. The basis's effect was found on a coarse mesh, in the chemical cell with parallel spins, with cutoffs of up to 350 eV, and carried to these states by a fit on their orbitals. The gap's numerical error is about ±0.17 eV, mostly from the basis.", "With spin–orbit coupling and the spins along c, the gap is 2.34 eV and the lowest empty d level lies 0.18 eV above the bottom. The shifts are those of like states in self-consistent r²SCAN+U, at the edges' k-points and others near them in energy. That run has a U of 4 eV, starts from the collinear filling of the d orbitals, and tries no other.", "The remaining notes are on the crystal's structure and ground state.", "The crystal's relaxation began in space group C2 with 12 atoms in the primitive cell, and ended within 0.03 Å of the higher symmetry of space group C2/m."]}, "run_times": {"this_property": ["Our DFT code, r²SCAN+rVV10 single point with band energies (24 atoms, 96 k-points, bands at 1 k-point, spin-polarised): 27 s on 16 vCPUs (Intel Xeon)."]}}